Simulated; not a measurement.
{"formula": "PuTe3", "space_group": "Cmcm", "property": "electric field gradients and quadrupole couplings", "method": {"name": "r²SCAN+rVV10", "program": "dft", "known_error": "In our tests on 74 crystals, none a known magnet or with a U, 83 quadrupole couplings lay typically 10% from the measured ones, but small ones can be far off, and in four salts with nearly degenerate d orbitals Fe's Mössbauer splittings were mostly 1.6 to 3 times too large."}, "notes": ["The gradients are for atoms at rest. Vzz is the tensor's principal value of largest size. A site's number counts its element's sites in the structure's order.", "Spin–orbit coupling is left out, which can move the gradients at and beside Pu and Te. In our tests it moved some heavy elements' by next to nothing, and Bi's in Bi₂Se₃ by over half.", "The gradients are those of the magnetic state, whose order, uneven filling of the orbitals or slight distortion can give a site a gradient or an asymmetry that the structure's symmetry forbids. Where it makes a site's atoms differ, the largest is given.", "The remaining notes are on the crystal's structure and ground state.", "A partly filled 5f shell has several states in r²SCAN, and a calculation can end in one that is up to 0.1 eV per atom above the lowest, with another gap and another ranking of the magnetic orders. In our tests, r²SCAN's volumes for metals with moments on plutonium ran from 6% too small to 10% too large.", "The ground state's moments on plutonium are the spins alone, without the orbital moments that spin–orbit coupling brings. The real moments on plutonium, and their order, may be quite different, and in many such metals they vanish.", "DFT can miss strong correlation in the 5f bands of plutonium, so the real states at the Fermi level may be quite different.", "r²SCAN+rVV10 can give a metal moments that are too large, or that the real one lacks, and can choose the wrong order."], "caution": "The crystal's structure or ground state is in some doubt; see the notes after the results.", "values": {"sites": {"Pu": {"Vzz_1e21_V_per_m2": null}, "Te1": {"Vzz_1e21_V_per_m2": -2.4, "asymmetry": 0.17, "Vzz_axis": "along b (towards a neighbouring Pu)"}, "Te2": {"Vzz_1e21_V_per_m2": -58.4, "asymmetry": 0.08, "Vzz_axis": "along b"}, "Te3": {"Vzz_1e21_V_per_m2": -57.5, "asymmetry": 0.05, "Vzz_axis": "along b"}}}, "structure": {"cell": {"a": 4.348, "b": 25.635, "c": 4.375}, "sites": [["Pu", "4c", 0, 0.17, 0.25], ["Te", "4c", 0, 0.297, 0.25], ["Te", "4c", 0, 0.5726, 0.25], ["Te", "4c", 0, 0.9278, 0.25]], "relaxed_in": "r²SCAN+rVV10", "starting_structure": "a calculated one from the Materials Project"}, "ground_state": {"method": "r²SCAN+rVV10", "program": "dft", "energy_above_hull_meV_per_atom": 0, "magnetic_order": "ferromagnetic", "kind_of_order_is_decided_in_this_method": false}, "notes_on_the_results": {"notes": ["In 10²¹ V/m², Vzz comes out as +5.83 (asymmetry 0.59) at Pu. That isn't given as a value, since the f shell may be partly filled, and this calculation can't be relied on for which of its orbitals are filled.", "By Löwdin's projections, Te1's p orbital along the axis of Vzz holds 1.45 electrons, and the two across it 1.43 each on average; Te2's p orbital along the axis of Vzz holds 1.64 electrons, and the two across it 1.20 each on average; Te3's p orbital along the axis of Vzz holds 1.64 electrons, and the two across it 1.21 each on average. These counts move charge from anions to cations, so they compare only between sites with like neighbours, and to about 0.03 electron. In our tests such counts followed large changes of a gradient, but not always those of about 10%.", "The remaining notes are on the crystal's structure and ground state.", "The magnetic order is undecided, since the lowest states are too close to rank with confidence.", "Spin–orbit coupling takes the ground state's density of states at the Fermi level from 0.40 to 0.65 per eV per atom. So large a change may come from a sharp peak, and is then unreliable."]}, "run_times": {"this_property": ["r²SCAN+rVV10 single point with electric field gradients, 2 runs (8 atoms, spin-polarised): 1.7 min (810 k-points) and 2.6 min (1,600 k-points) on 16 vCPUs (AMD EPYC).", "r²SCAN+rVV10 single point (8 atoms, 480 k-points, spin-polarised): 81 s on 16 vCPUs (AMD EPYC).", "Together these used 91 vCPU-minutes."]}}